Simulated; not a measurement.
{"formula": "EuB6", "space_group": "Pm-3m", "property": "surface energy and work function", "of": {"face": "(1 0 0)", "terminations": ["Eu, with B at 0.84 Å beneath it as cut", "B, with 4 B at 1.24 Å beneath it as cut"]}, "method": {"name": "r²SCAN on a slab", "program": "dft", "known_error": "In our r²SCAN tests on four faces of Fe and Ni, work functions were 0.25 to 1.0 eV too low, and Fe's mean surface energy matched measurement; other magnets' are untested."}, "notes": ["The slab was started in the crystal's magnetic order, and no other was tried at the face.", "The surface stress is rough: in our test on one face of a metal, it went from 0.8 to 1.9 N/m with the mesh and the thickness.", "The moments are sizes, for each element's outermost atoms, however deep those lie. Each is within a sphere whose radius is about 0.4 of its atom's shortest bond, so a change in that bond at the face changes the value by that alone.", "The cut breaks 69.6 Eu–B (3.05 Å) and 5.8 B–B (1.67 Å) bonds per nm², for the two new faces together.", "The slab's two sides differ, so its energy and stress are their means, and any pair of numbers is in the order of the terminations.", "The slab is bare and stoichiometric. A learned potential (PET-OMat) chose its cut and starting positions, from which r²SCAN relaxed it, with its middle held. A reconstruction may have been missed, and no other thickness was tried.", "The remaining notes are on the crystal's structure and ground state.", "r²SCAN puts Eu's filled 4f levels too high, which narrows the gap of a compound of divalent Eu or closes it, and its volume can be 5% too small. It also binds trivalent Eu too weakly, by about 0.6 eV for each Eu atom beyond its usual error, in our test against measurement.", "r²SCAN can choose the wrong magnetic order in a metal."], "caution": "The crystal's structure or ground state is in some doubt; see the notes after the results.", "values": {"mean_surface_energy_J_per_m2": 2.52, "work_function_eV": [2.79, 3.6], "mean_tensile_surface_stress_averaged_over_directions_N_per_m": -1.7, "outer_atoms_move_out_from_slab_middle_A": [{"Eu": -0.26}, {"B": -0.31}], "moment_within_spheres_of_topmost_atoms_μB": [{"Eu": 6.74}, {"Eu": 6.72}], "their_moment_within_spheres_in_the_crystal_μB": [{"Eu": 6.73}, {"Eu": 6.73}]}, "measured": ["Measured on EuB6 (Pm-3m): work function 4.9 eV (thermionic constant term, thermionic emission).", "Measured on EuB6 (Pm-3m): work function 4.9 eV (thermionic emission).", "Measured on EuB6 (Pm-3m): work function 4.9 eV (probably apparent work function, thermionic emission)."], "structure": {"cell": {"a": 4.153}, "sites": [["Eu", "1a", 0, 0, 0], ["B", "6f", 0.2016, 0.5, 0.5]], "relaxed_in": "r²SCAN", "starting_structure": "a measured one from the Crystallography Open Database", "slab": {"atoms": 28, "thickness_A": 16.6, "surface_cell": {"a": 4.15, "b": 4.15, "gamma": 90.0}}}, "ground_state": {"method": "r²SCAN", "program": "dft", "energy_above_hull_meV_per_atom": 0, "magnetic_order": "antiferromagnetic", "kind_of_order_is_decided_in_this_method": false}, "notes_on_the_results": {"notes": ["Another cut of this face gives 2.59 J/m².", "The remaining notes are on the crystal's structure and ground state.", "The magnetic order is undecided, since the lowest states are too close to rank with confidence."]}, "run_times": {"this_property": ["The learned potential PET-OMat, first guess at the structure, which DFT may not use (28 atoms): 11 s on 4 vCPUs (AMD EPYC).", "The learned potential PET-OMat, screening and relaxations of candidate slabs, 5 runs: from 11 s (at most 96 atoms) to 4.6 min (at most 200 atoms, 4 faces) on 16 vCPUs, summing to 9.1 min.", "r²SCAN relaxation in a fixed cell, 4 runs (spin-polarised, cell with vacuum): from 39 s (28 atoms, 81 k-points, 7 steps) to 3.2 min (112 atoms, 21 k-points, 7 steps) on 16 vCPUs (AMD EPYC), summing to 8.6 min.", "r²SCAN single point, 8 runs (spin-polarised): from 28 s (28 atoms, 784 k-points) to 4.4 min (112 atoms, 40 k-points, cell with vacuum) on 16 vCPUs (AMD EPYC), summing to 17 min.", "Together these used 9.2 vCPU-hours.", "These runs were for 4 cuts of its faces together."]}}